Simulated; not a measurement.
{"formula": "Hf2Nb3Si4", "space_group": "P2_1/c", "property": "Bader charges", "method": {"name": "r²SCAN, with Bader's analysis of the density", "program": "our DFT code", "known_error": "In our tests on over 100 crystals, our DFT code's and VASP's mean charges of an element differed by 0.01 e in the median, and by about 0.3 e at most, in perchlorates, where our DFT code's match a calculation with all the electrons."}, "notes": ["Sites are numbered by element in the order of the structure's list, and are given only where an element's atoms differ by 0.05 e or more.", "A Bader charge is not an oxidation state: in a salt it's usually smaller, and in an alloy it also counts how the atoms share the space.", "Our own script averages the atoms' charges, and gives any maximum of the density on a bond between two like atoms of a non-metal or metalloid to those atoms.", "Electrons between the atoms, as in an electride, count as an atom's unless the density has a maximum there.", "The values leave out spin–orbit coupling."], "values": {"mean_charges_e": {"Hf": 1.48, "Nb": 0.78, "Si": -1.32}, "charges_of_unlike_sites_e": {"Si1": -1.28, "Si2": -1.36}, "mean_basin_volumes_Å3": {"Hf": 14.5, "Nb": 14.8, "Si": 18.6}}, "structure": {"cell": {"a": 6.845, "b": 6.843, "c": 6.683, "beta": 109.33}, "sites": [["Hf", "4e", 0.3111, 0.1712, 0.4377], ["Nb", "2a", 0, 0, 0], ["Nb", "4e", 0.2496, 0.6781, 0.2539], ["Si", "4e", 0.0108, 0.1259, 0.6291], ["Si", "4e", 0.4243, 0.5333, 0.6443]], "relaxed_in": "r²SCAN", "starting_structure": "a calculated one from the Alexandria database"}, "ground_state": {"method": "r²SCAN", "program": "our DFT code", "energy_above_hull_meV_per_atom": 0, "magnetic_order": "none"}, "run_times": {"this_property": ["Our DFT code, r²SCAN single point with Bader charges (18 atoms, 336 k-points): 34 s on 16 vCPUs (AMD EPYC)."]}}